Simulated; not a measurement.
{"formula": "C5H9ErN2O8", "space_group": "C222_1", "property": "orbital make-up of the electronic states", "method": {"name": "r²SCAN+rVV10, with Löwdin's projections of the states", "program": "our DFT code", "known_error": "In our tests on 61 crystals, our DFT code and VASP agreed within 0.05 eV on a centre and 1 point on a share nine times in ten, but another choice of orbitals often changes a share by 10 to 60% of itself, and typically moves a centre by 0.1 eV, or by 0.3 for an early metal's d and 0.7 for a metal's p."}, "notes": ["Our DFT code projects the states on free atoms' orbitals, made orthogonal by Löwdin's method, and our own script averages over energy, so counts and shares are approximate.", "A shell's centre is the mean energy of the middle 80% of its filled states, over all its element's atoms, and its marks are the means around their 10% and 90% points. Its count includes its share of the bonds, so a formally empty shell has one too.", "What a shell has below the lowest energy that is counted, as in the 2s bands of N, O and F, is left out, so its count can be short.", "Energies are from the valence-band top, and states are counted down to −12 eV. A shell may have gaps between its marks, so its centre is a mean and needn't be a level. Weight in a distant band can pull a mark far out, and the centre too.", "The shares of the highest filled and the lowest empty state are means over any states that are degenerate with them. Those within 0.3 eV can differ, since a flatter band nearby can outweigh that state.", "The rest of the states lies in shells that aren't named, such as most elements' outer s, or in no orbital, as between the atoms. Most metals' empty p shells aren't projected on, so their neighbours' counts and shares take in part of that weight.", "The d shell of Er is wide enough to take in part of the neighbours' states, so its weight in the filled states can be too high.", "The remaining notes are on the crystal's structure and ground state.", "Er is calculated as trivalent, with its 4f electrons held in the core, so their moment and levels are left out. Its PAW file is pslibrary's, regenerated with an added f projector that was set by agreement with VASP.", "The gap in r²SCAN+rVV10 is usually too narrow, but the 4f levels that are left out, above all Pr's and Tb's, can really lie inside a wide gap, and make the real one narrower still."], "structure": {"cell": {"a": 6.579, "b": 18.25, "c": 8.317}, "sites": [["N", "8c", 0.1413, 0.0603, 0.1664], ["H", "4a", 0.7463, 0, 0], ["H", "4b", 0, 0.1532, 0.25], ["H", "4b", 0, 0.8117, 0.25], ["H", "8c", 0.16, 0.0048, 0.1725], ["H", "8c", 0.2034, 0.2092, 0.4449], ["H", "8c", 0.2388, 0.0913, 0.0997], ["Er", "4b", 0, 0.3567, 0.25], ["C", "4a", 0.5785, 0, 0], ["C", "4b", 0, 0.0935, 0.25], ["C", "4b", 0, 0.872, 0.25], ["C", "8c", 0.2322, 0.2558, 0.5265], ["O", "8c", 0.0128, 0.4492, 0.429], ["O", "8c", 0.1664, 0.0959, 0.727], ["O", "8c", 0.1735, 0.318, 0.4821], ["O", "8c", 0.1777, 0.2566, 0.1567]], "relaxed_in": "r²SCAN+rVV10", "starting_structure": "a measured one from the Crystallography Open Database"}, "values": {"filled_shells": {"N 2p": {"electrons_per_atom": 4.1, "centre_eV": -5.2, "lower_mark_eV": -9.6, "upper_mark_eV": -0.6}, "H 1s": {"electrons_per_atom": 0.7, "centre_eV": -5.92, "lower_mark_eV": -9.5, "upper_mark_eV": -0.4}, "Er 5d": {"electrons_per_atom": 1.2, "centre_eV": -3.99, "lower_mark_eV": -7.3, "upper_mark_eV": -0.7}, "C 2p": {"electrons_per_atom": 2.0, "centre_eV": -5.55, "lower_mark_eV": -8.5, "upper_mark_eV": -3.7}, "O 2p": {"electrons_per_atom": 4.7, "centre_eV": -2.63, "lower_mark_eV": -6.7, "upper_mark_eV": -0.3}}, "shares_within_0.3_eV_of_the_valence_band_top_percent": {"O 2p": 86, "H 1s": 8, "C 2p": 2, "N 2p": 1, "Er 5d": 1, "the rest": 3}, "shares_within_0.3_eV_of_the_conduction_band_bottom_percent": {"C 2p": 51, "N 2p": 18, "O 2p": 15, "Er 5d": 6, "H 1s": 1, "the rest": 8}, "shares_of_the_highest_filled_state_percent": {"O 2p": 83, "H 1s": 8, "N 2p": 4, "C 2p": 2, "the rest": 3}, "shares_of_the_lowest_empty_state_percent": {"C 2p": 51, "N 2p": 30, "O 2p": 6, "H 1s": 1, "the rest": 11}}, "ground_state": {"method": "r²SCAN+rVV10", "program": "our DFT code", "energy_above_hull_meV_per_atom": 123, "magnetic_order_without_4f_moments": "none"}, "run_times": {"this_property": ["Our DFT code, r²SCAN+rVV10 single point with density of states (50 atoms, 48 k-points, 567-point k-mesh for the density of states): 2.3 min on 16 vCPUs (AMD EPYC)."]}}